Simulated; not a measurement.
{"material": "amorphous Zn₇₂In₂₃W₅ oxide", "family": "amorphous oxide semiconductors", "design": {"base": "Zn", "second": "W", "second_percent": 5, "third": "In", "third_percent": 23, "fourth": null, "fourth_percent": 0}, "nominal_atomic_percent": {"In": 10.38, "O": 54.85, "W": 2.26, "Zn": 32.51}, "method": "One cell of this glass, which learned potentials quenched from the melt and DFT then relaxed. One cell's values scatter about the glass's. Springs kept the hot anions from pairing. So fast a quench leaves more disorder than a real glass has, and the composition may really crystallise or unmix. VASP then calculated the cells in r²SCAN+rVV10 at one k-point, without spin. A cell counts as relaxed if no force is over 0.15 eV/Å. A learned potential proposes how the ions follow a strain or a field, and directions in which it slides are pinned. That can leave one cell's modulus a fifth too high. The moduli are Voigt's averages, an upper bound. Neighbours are counted within 1.32 times the cation's usual distance to its three nearest anions, and their means are over the cations. The mean bond length averages each kind of bond's median. The formation energy is from the elements' crystals and molecules, whose runs had their own cutoff and k-meshes, with no correction. The electrons' responses are plain r²SCAN's. The spectrum is of independent electrons on a finer mesh, with the empty bands raised by HSE06's shift. Tauc's line is fitted where α is 30,000 to 200,000 per cm, and no gap is given where it ends well below the cells' lowest transitions. The index is at 633 nm, from ε∞ in a finite field, with that spectrum's dispersion.", "check_against_measurements": {"summary": "Against measurements on dense films and bulk glasses of oxides and oxynitrides, this method's mean error, and its root-mean-square error in a change, were: density 1% low and 5% (45 cases); Young's modulus 18% low and 21% (29 cases); index 1% high and 3% (34 cases); dielectric constant κ 3% low and 37% (76 cases); Tauc gap 13% low and 23% (31 cases, and 1 with no value). Over amorphous materials of all sorts, they were 1% high and 2% for 50 bond lengths, and 1% high and 13% for 53 coordination numbers. No formation energy or thermal conductivity was compared.", "properties": {"density": {"bar": "met", "least_change_taken_as_resolved": "12%"}, "Young's modulus": {"bar": "missed, with an error in a change of 21% (23% among films), against a bar of 11% and 64% for predicting no change", "least_change_taken_as_resolved": "26%"}, "refractive index": {"bar": "missed, with an error in a change of 4.1% among films, against a bar of 3.5% and 19% for predicting no change", "least_change_taken_as_resolved": "7%"}, "dielectric constant κ": {"bar": "missed, with an error in a change of 37% (45% among films), against a bar of 15% and 90% for predicting no change", "least_change_taken_as_resolved": "57%"}, "mean bond length": {"bar": "missed, with an error in a change of 2.7% among films, against a bar of 2% and 22% for predicting no change", "least_change_taken_as_resolved": "4%"}, "mean coordination number": {"bar": "missed, with an error in a change of 13% (15% among films), against a bar of 10% and 69% for predicting no change", "least_change_taken_as_resolved": "17%"}}}, "atoms_in_the_cell": {"In": 10, "O": 53, "W": 2, "Zn": 32}, "density_g_per_cm3": 5.838, "youngs_modulus_gpa": 82.544, "mean_coordination": 4.432, "mean_bond_length_angstrom": 2.024, "formation_energy_ev_per_atom": -1.635, "bulk_modulus_gpa": 84.557, "shear_modulus_gpa": 30.862, "failures": [], "structure_from_the_learned_potential": {"cubic_cell_side_angstrom": 10.868, "positions_angstrom": {"In": [[4.529, 10.566, 4.604], [1.218, 0.065, 5.141], [5.255, 8.781, 7.486], [7.614, 4.992, 4.123], [2.423, 4.735, 6.381], [7.552, 8.353, 4.669], [5.584, 6.278, 10.163], [5.924, 9.455, 1.746], [8.404, 7.135, 7.974], [5.146, 0.243, 9.91]], "O": [[0.067, 4.665, 2.461], [1.687, 5.726, 8.024], [3.017, 3.771, 10.262], [9.248, 0.54, 2.18], [5.792, 0.224, 3.01], [0.324, 3.055, 8.543], [8.647, 2.202, 8.202], [9.653, 0.292, 9.785], [3.123, 6.415, 3.499], [0.248, 5.5, 10.408], [8.494, 3.181, 0.161], [9.003, 6.753, 4.48], [5.515, 4.87, 0.822], [6.952, 10.815, 0.257], [10.345, 6.998, 7.114], [0.215, 1.628, 3.983], [7.716, 8.837, 2.705], [8.384, 8.842, 6.565], [7.99, 1.233, 5.547], [8.126, 5.621, 2.135], [1.303, 0.67, 9.109], [4.782, 1.767, 5.128], [10.558, 0.763, 6.858], [8.953, 8.001, 9.766], [4.416, 1.655, 8.568], [6.797, 4.033, 5.854], [6.18, 6.66, 4.538], [9.357, 4.063, 5.118], [6.039, 4.482, 8.91], [2.386, 2.764, 5.932], [4.054, 9.873, 0.657], [6.236, 6.989, 7.996], [1.069, 9.25, 6.828], [3.605, 6.764, 10.148], [1.194, 8.47, 9.792], [4.656, 8.573, 3.478], [5.03, 2.037, 0.387], [10.343, 9.857, 4.398], [3.051, 0.018, 6.215], [6.923, 3.135, 3.026], [8.8, 5.034, 8.151], [6.481, 7.955, 0.245], [3.883, 9.587, 8.81], [3.77, 8.045, 5.978], [2.939, 3.481, 2.67], [4.278, 5.491, 5.841], [10.024, 7.783, 1.583], [6.054, 9.62, 5.711], [0.393, 2.302, 0.48], [1.039, 5.133, 4.909], [0.864, 10.304, 1.413], [2.742, 0.334, 3.579], [6.625, 10.166, 8.461]], "W": [[10.337, 1.452, 8.45], [4.351, 7.086, 4.579]], "Zn": [[3.13, 8.566, 10.346], [3.195, 2.36, 4.131], [10.25, 8.795, 6.058], [1.889, 5.019, 3.057], [10.623, 7.388, 10.652], [2.712, 10.437, 1.862], [1.799, 2.36, 10.055], [1.194, 7.657, 7.925], [8.428, 3.117, 6.491], [7.48, 10.688, 6.77], [9.962, 9.533, 2.419], [2.312, 10.313, 7.91], [2.213, 5.499, 9.968], [0.285, 1.268, 2.042], [3.791, 1.762, 6.83], [7.866, 3.805, 9.303], [6.002, 1.74, 1.967], [4.02, 3.716, 1.175], [10.691, 5.046, 8.515], [7.732, 9.443, 9.955], [10.422, 4.009, 0.67], [0.063, 3.492, 4.17], [8.541, 1.197, 0.503], [7.205, 4.133, 1.298], [9.949, 6.276, 2.782], [0.499, 10.208, 10.405], [4.801, 3.204, 9.603], [9.214, 0.765, 4.138], [10.226, 5.769, 5.666], [8.019, 7.402, 1.323], [5.815, 5.169, 7.056], [6.516, 2.298, 4.744]]}}, "structure_relaxed_by_dft": {"cubic_cell_side_angstrom": 10.822, "positions_angstrom": {"In": [[4.515, 10.526, 4.578], [1.205, 0.04, 5.131], [5.232, 8.761, 7.441], [7.613, 4.98, 4.101], [2.427, 4.69, 6.344], [7.548, 8.347, 4.644], [5.545, 6.265, 10.122], [5.917, 9.407, 1.733], [8.353, 7.095, 7.958], [5.124, 0.241, 9.875]], "O": [[0.062, 4.636, 2.442], [1.717, 5.689, 7.985], [2.988, 3.74, 10.242], [9.196, 0.562, 2.183], [5.771, 0.225, 2.989], [0.306, 3.042, 8.465], [8.585, 2.152, 8.199], [9.566, 0.214, 9.729], [3.144, 6.368, 3.437], [0.223, 5.459, 10.349], [8.442, 3.181, 0.164], [8.989, 6.744, 4.476], [5.468, 4.867, 0.833], [6.934, 10.788, 0.263], [10.31, 6.953, 7.139], [0.235, 1.614, 3.976], [7.727, 8.808, 2.676], [8.335, 8.797, 6.575], [7.96, 1.264, 5.538], [8.099, 5.629, 2.112], [1.268, 0.652, 9.072], [4.739, 1.78, 5.1], [10.502, 0.74, 6.816], [8.898, 7.946, 9.761], [4.337, 1.645, 8.557], [6.789, 4.031, 5.836], [6.184, 6.637, 4.518], [9.341, 4.056, 5.105], [5.998, 4.47, 8.878], [2.308, 2.718, 5.912], [4.045, 9.844, 0.651], [6.195, 6.965, 7.978], [1.087, 9.195, 6.758], [3.567, 6.725, 10.14], [1.199, 8.432, 9.722], [4.654, 8.546, 3.461], [5.011, 2.025, 0.387], [10.264, 9.81, 4.391], [3.058, 10.821, 6.197], [6.917, 3.144, 3.019], [8.74, 4.988, 8.079], [6.43, 7.922, 0.241], [3.874, 9.536, 8.782], [3.746, 7.999, 5.957], [2.856, 3.417, 2.631], [4.272, 5.448, 5.788], [10.026, 7.757, 1.566], [6.045, 9.594, 5.674], [0.325, 2.256, 0.426], [1.06, 5.139, 4.878], [0.858, 10.259, 1.414], [2.71, 0.303, 3.577], [6.592, 10.156, 8.425]], "W": [[10.295, 1.425, 8.418], [4.349, 7.047, 4.551]], "Zn": [[3.112, 8.532, 10.324], [3.119, 2.322, 4.111], [10.194, 8.745, 6.06], [1.881, 5.014, 3.011], [10.608, 7.349, 10.597], [2.707, 10.39, 1.855], [1.797, 2.322, 10.027], [1.243, 7.606, 7.864], [8.419, 3.134, 6.506], [7.448, 10.679, 6.746], [9.886, 9.498, 2.412], [2.301, 10.257, 7.89], [2.184, 5.457, 9.943], [0.288, 1.272, 2.037], [3.762, 1.755, 6.804], [7.814, 3.772, 9.257], [6.028, 1.741, 1.953], [4.005, 3.681, 1.196], [10.645, 5.023, 8.452], [7.8, 9.504, 9.867], [10.342, 3.984, 0.665], [0.098, 3.477, 4.169], [8.523, 1.209, 0.497], [7.164, 4.148, 1.284], [9.926, 6.264, 2.773], [0.457, 10.136, 10.378], [4.768, 3.201, 9.565], [9.167, 0.79, 4.131], [10.211, 5.761, 5.655], [8.019, 7.389, 1.244], [5.792, 5.158, 7.021], [6.474, 2.317, 4.744]]}}, "run_times": ["melt and quench on the learned potential PET-MAD-S 1.6 (with VASP's single points, to correct its pressure), 6 runs (95 to 101 atoms): 2,100 to 5,025 s each on 16 vCPUs (AMD EPYC, Intel Xeon).", "r²SCAN+rVV10 relaxation in VASP, 6 runs (95 to 101 atoms): 984 to 8,119 s each on 16 vCPUs (AMD EPYC, Intel Xeon).", "r²SCAN response to a field in VASP, 4 runs (95 to 101 atoms): 1,965 to 4,082 s each on 16 vCPUs (AMD EPYC, Intel Xeon).", "r²SCAN+rVV10 force constants in VASP, 4 runs (95 to 101 atoms): 1,591 to 1,991 s each on 16 vCPUs (AMD EPYC, Intel Xeon).", "r²SCAN+rVV10 elastic constants in VASP, 6 runs (95 to 101 atoms): 2,311 to 6,035 s each on 16 vCPUs (AMD EPYC, Intel Xeon).", "HSE06 levels in VASP, 4 runs (95 to 101 atoms): 204 to 550 s each on 16 vCPUs (AMD EPYC, Intel Xeon).", "r²SCAN optical spectrum in VASP, 4 runs (95 to 101 atoms): 1,047 to 1,630 s each on 16 vCPUs (AMD EPYC, Intel Xeon)."]}